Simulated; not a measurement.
{"reaction": "MgBr2 + NH3 → MgBr(NH2) + HBr", "what": "Exchange of Br in magnesium dibromide with NH3, in the gas", "ligands": {"NH2": "amido"}, "about": "Each species is calculated as one uncharged molecule in vacuum, in its lowest form found, whatever its form in a real solid, liquid or vapour. Molecules are chosen to fill series, and some have never been made.", "series": ["Exchange of Br in MBr2 with NH3, in the gas", "Exchange of X in MgX2 with NH3, in the gas"], "method": {"program": "The DFT code, in Gaussian basis sets, with all electrons and scalar relativity (X2C).", "structures": "Shapes, conformers and spins were searched with the learned potential OrbMol-v2. The lowest few of each spin were then relaxed in PBE0-D3(BJ), which also gave the harmonic vibrations. That used x2c-TZVPPall on C and H, and the energies' basis on other atoms.", "energies": "Single points on those structures, each with a search for lower electronic states, in x2c-TZVPPall (quadruple zeta from K on) with added diffuse functions, and with no counterpoise correction. Open shells are unrestricted, and so is a singlet where that lowers it. Each species has the spin that is lowest in ωB97M-V, which is the main method. ωB97M(2) is a double hybrid.", "CCSD(T)": "On restricted Hartree–Fock orbitals, in x2c-TZVPPall, plus MP2's change on going to x2c-QZVPPall with added diffuse functions. Hf to Hg instead have cc-pwCVTZ-PP and cc-pwCVQZ-PP, with core potentials. The valence is correlated, with any shells just under it, and the rest is frozen. It isn't extrapolated to a complete basis.", "thermal_terms": "An ideal gas at 1 bar, of rigid rotors with PBE0-D3(BJ)'s unscaled harmonic vibrations. The entropy of modes under about 100 cm⁻¹ is damped by Grimme's formula. Only one conformer counts, so entropies and free energies of floppy molecules are rough. All the methods share these terms, and the spin–orbit shift.", "charges_and_bond_orders": "Intrinsic charges and spin populations come from the DFT code's own form of intrinsic atomic orbitals, and bond orders are Wiberg–Mayer indices in similar orbitals.", "spin_orbit_coupling": "Only degenerate radicals' first-order lowering is counted, from their PBE0 orbitals, or for a free atom from the DFT code's built-in PBE atom."}, "check_against_measurements": "This reaction counts as unchecked, as the check had too few cases like it. On 30 measured exchange enthalpies (nearly all the mean, per ligand, of replacing all of a centre's halides, methyls or hydrides with HF or water), ωB97M-V is off by a mean of 5 kJ/mol (11%), and passes the marks that were set beforehand.", "check_of_the_search": "Of 139 random reactions that were searched again, with 2.5 times the effort and other random starts, 0 of 263 species and 2 of 32 saddles came out over 4 kJ/mol lower. The largest fall in a barrier was 41 kJ/mol (13%). The reaction enthalpies moved by a mean of 0.1 kJ/mol (0.04%). That leaves out 1 whose repeat hadn't ended.", "products_less_reactants": {"enthalpy_at_298_K_kJ_per_mol": {"ωB97M-V": 136.8, "PBE0-D3(BJ)": 142.4, "r²SCAN-D4": 141.1, "ωB97M(2)": 139.8, "CCSD(T)": 134.2}, "agreement": "The 5 values agree on its sign. They span 8 kJ/mol, or 6% of ωB97M-V's.", "its_parts_kJ_per_mol": {"ωB97M-V electronic energy": 151.0, "spin–orbit shift": 0.0, "PBE0-D3(BJ) zero-point energy": -14.8, "heating to 298 K": 0.7}, "PBE0-D3(BJ)_entropy_at_298_K_J_per_mol_K": 15, "ωB97M-V_Gibbs_energy_at_1_bar_kJ_per_mol": {"298 K": 132, "500 K": 128, "700 K": 124}, "D3(BJ)_dispersion's_part_of_PBE0's_value_kJ_per_mol": 0.4}, "barrier": {"path": "One step, in the reactant's spin, in which one molecule of the co-reactant binds to the centre, and passes a hydrogen to the leaving ligand's donor atom. No other mechanism was searched, and one may be faster. Any complex of the two reactants isn't calculated here. Where a Lewis acid meets a base such as NH3 or H2O, the barrier from their complex can be higher by 100 kJ/mol or more.", "no_result": "The learned potential OrbMol-v2 found a saddle point, but neither PBE0-D3(BJ) nor ωB97M-V gave one from it that joins these reactants and products. That doesn't show that there is none."}, "species": [{"species": "MgBr2", "name": "magnesium dibromide", "formula": "Br2Mg", "spin": "singlet", "starts_relaxed": {"by the learned potential": 8, "by DFT, until clearly higher": 3}, "in_PBE0-D3(BJ)": {"bonds_to_the_centre": [{"ligand": "Br", "count": 2, "distances_Å": {"Mg–Br": 2.314}, "bond_order": 0.43, "relaxed_force_constant_N_per_m": 178, "ligand's_intrinsic_charge_e": -0.77}], "angles_degrees": {"Br–Mg–Br": [180]}, "centre's_charge_e": {"intrinsic": 1.53, "Bader": 1.66}, "dipole_moment_D": 0.0, "highest_filled_level_eV": -8.43, "orbital_gap_eV": 6.54, "zero_point_energy_kJ_per_mol": 5.4, "entropy_at_298_K_J_per_mol_K": 292, "strongest_harmonic_infrared_bands_[cm⁻¹,km/mol]": [[527, 135]], "atoms_Å": "Mg 0.000 0.000 0.000; Br -1.940 0.493 1.162; Br 1.940 -0.493 -1.162"}}, {"species": "NH3", "name": "ammonia", "formula": "H3N", "smiles": "N", "spin": "singlet"}, {"species": "MgBr(NH2)", "name": "amidobromomagnesium", "formula": "H2BrMgN", "spin": "singlet", "starts_relaxed": {"by the learned potential": 24, "by DFT, until clearly higher": 3}, "in_PBE0-D3(BJ)": {"bonds_to_the_centre": [{"ligand": "Br", "count": 1, "distances_Å": {"Mg–Br": 2.328}, "bond_order": 0.42, "relaxed_force_constant_N_per_m": 170, "ligand's_intrinsic_charge_e": -0.78}, {"ligand": "NH2", "count": 1, "distances_Å": {"Mg–N": 1.875}, "bond_order": 0.43, "relaxed_force_constant_N_per_m": 287, "ligand's_intrinsic_charge_e": -0.81}], "angles_degrees": {"Br–Mg–N": [180]}, "centre's_charge_e": {"intrinsic": 1.58, "Bader": 1.68}, "dipole_moment_D": 2.05, "highest_filled_level_eV": -6.7, "orbital_gap_eV": 5.31, "zero_point_energy_kJ_per_mol": 65.3, "entropy_at_298_K_J_per_mol_K": 301, "strongest_harmonic_infrared_bands_[cm⁻¹,km/mol]": [[113, 31], [122, 44], [272, 98], [533, 66], [746, 144]], "atoms_Å": "Mg 0.000 0.000 0.000; Br -0.729 0.511 -2.151; N 0.587 -0.412 1.732; H 0.221 -1.135 2.332; H 1.327 0.048 2.239"}}, {"species": "HBr", "name": "hydrogen bromide", "formula": "HBr", "smiles": "Br", "spin": "singlet"}], "run_times": ["search over shapes, conformers and spins, with the learned potential OrbMol-v2, 4 runs (2 to 5 atoms): 10 to 20 s each on 4 vCPUs (AMD EPYC).", "PBE0-D3(BJ) relaxations and vibrations, in the DFT code, 4 runs (2 to 5 atoms): 6 to 154 s each on 4 vCPUs (AMD EPYC).", "single points in four functionals, with PBE0's charges and bond orders, in the DFT code, 4 runs (2 to 5 atoms): 10 to 54 s each on 4 vCPUs (AMD EPYC).", "CCSD(T) in a triple-zeta basis, and MP2 in a quadruple-zeta one, in the DFT code, 2 runs (3 to 5 atoms): 10 to 12 s each on 8 vCPUs (AMD EPYC).", "CCSD(T) in a triple-zeta basis, and MP2 in a quadruple-zeta one, in the DFT code, 2 runs (2 to 4 atoms): 3 s each on 4 vCPUs (AMD EPYC).", "search for the saddle point, with the learned potential OrbMol-v2 (7 atoms): 72 s on 4 vCPUs (AMD EPYC).", "PBE0-D3(BJ) saddle search and vibrations, in the DFT code (7 atoms): 177 s on 4 vCPUs (AMD EPYC).", "ωB97M-V saddle search, relaxations and vibrations, in the DFT code (7 atoms): 185 s on 8 vCPUs (AMD EPYC)."]}